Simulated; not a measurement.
{"formula": "SmRh2B2C", "space_group": "I4/mmm", "property": "surface energy and work function", "of": {"face": "(1 0 1)", "termination": "half a plane of Sm, with Rh at 0.89 Å beneath it as cut"}, "method": {"name": "r²SCAN on a slab", "program": "our DFT code", "known_error": "In our r²SCAN tests, work functions were 0.2 eV too low on average and up to 0.7 (37 faces of 16 crystals), and five elements' mean surface energies within 21% of measurement; compounds' are untested."}, "notes": ["The surface stress is rough: in our test on one face of a metal, it went from 0.8 to 1.9 N/m with the mesh and the thickness.", "The cut leaves half of one plane on each side, and a face that ends in a whole plane can have very different values.", "The cut breaks 19.1 Sm–Rh (3.20 Å), 9.6 Rh–B (2.19 Å), 9.6 Rh–Rh (2.70 Å), 9.6 Sm–C (2.70 Å) and 9.6 Sm–Sm (3.81 Å) bonds per nm², besides 23.9 Sm–B (3.08 to 3.64 Å) contacts, for the two new faces together.", "The slab is bare and stoichiometric. A learned potential (PET-OMat) chose its cut and starting positions, from which r²SCAN relaxed it. A reconstruction may have been missed, and no other thickness was tried.", "The remaining notes are on the crystal's structure and ground state.", "Sm is calculated as trivalent, with its 4f electrons held in the core, so their moment and levels are left out. Its PAW file is pslibrary's, regenerated with an added f projector that was set by agreement with VASP."], "structure": {"cell": {"a": 3.815, "c": 10.283}, "sites": [["Sm", "2a", 0, 0, 0], ["Rh", "4d", 0, 0.5, 0.25], ["B", "4e", 0, 0, 0.3545], ["C", "2b", 0, 0, 0.5]], "relaxed_in": "r²SCAN", "starting_structure": "a calculated one from the Materials Project", "slab": {"atoms": 48, "thickness_A": 14.3, "surface_cell": {"a": 5.81, "b": 7.63, "gamma": 70.8}}}, "values": {"surface_energy_J_per_m2": 2.06, "work_function_eV": 3.04, "tensile_surface_stress_averaged_over_directions_N_per_m": 1.6, "outer_atoms_move_out_from_slab_middle_A": {"Sm": -0.36}}, "ground_state": {"method": "r²SCAN", "program": "our DFT code", "energy_above_hull_meV_per_atom": 0, "magnetic_order_without_4f_moments": "none"}, "notes_on_the_results": {"notes": ["Another cut of this face gives 2.24 J/m², as the mean of its two sides."]}, "run_times": {"this_property": ["The learned potential PET-OMat, first guess at the structure, which DFT may not use (6 atoms): 10 s on 4 vCPUs (AMD EPYC).", "The learned potential PET-OMat, screening and relaxations of candidate slabs, 3 runs (at most 112 atoms): from 51 s (1 face) to 5.6 min (12 faces) on 16 vCPUs (AMD EPYC), summing to 7.4 min.", "Our DFT code, r²SCAN relaxation in a fixed cell, 4 runs (cell with vacuum): from 19 s (18 atoms, 100 k-points, 5 steps) to 65 s (48 atoms, 35 k-points, 6 steps) on 16 vCPUs (AMD EPYC), summing to 2.8 min.", "Our DFT code, r²SCAN single point, 5 runs: from 15 s (18 atoms, 225 k-points, cell with vacuum) to 89 s (48 atoms, 80 k-points, cell with vacuum) on 16 vCPUs (AMD EPYC), summing to 3.9 min.", "Our DFT code, r²SCAN single point, 3 runs (6 atoms): from 43 s (2,925 k-points) to 63 s (3,080 k-points) on 4 vCPUs (AMD EPYC), summing to 2.8 min.", "Together these used 3.9 vCPU-hours.", "These runs were for 4 cuts of its faces together."]}}